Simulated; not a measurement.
{"formula": "InSe", "space_group": "P6_3/mmc", "property": "point defect", "of": {"defect": "In vacancy"}, "method": {"name": "HSE06 supercell at one k-point, with the atoms held where r²SCAN+rVV10 left them after a search in PBEsol, and corrected for its size", "program": "VASP 6.6.1, with our DFT code for the band gap and the permittivities, and pydefect 0.10.1 for the correction", "known_error": "This sort of defect wasn't checked systematically, but donors' levels deeper than 0.1 eV were 0.3 eV from measured ones on average, and anion vacancies' 0.5 eV."}, "notes": ["Charges from +3 to −1 were calculated, in a supercell of 56 atoms whose images lie 10.6 Å apart. There, at one mean-value k-point, away from Γ, VASP relaxed 16 defect structures with PBEsol, and then, with r²SCAN+rVV10, the best at each charge that the defect held. A relaxation stops, often at its first step in the second functional, once it is predicted to gain under 4 meV more in the first or 8 meV in the second, and that gain is counted. One that runs out of steps may have up to 50 meV left. The size correction (after Kumagai and Oba) uses a static permittivity of 7.4 to 10.5 by axis.", "Only the nearest neighbours are listed, so longer bonds may be left out."], "caution": "Some of these results are doubtful; see the notes after them.", "values": {"host_band_gap_eV": 1.2, "stable_charges": [0, -1], "transition_levels": [{"charges": "0/-1", "above_valence_band_eV": null, "below_conduction_band_eV": null}]}, "structure": {"cell": {"a": 4.017, "c": 16.931}, "sites": [["In", "4f", "1/3", "2/3", 0.1677], ["Se", "4f", "1/3", "2/3", 0.5928]], "relaxed_in": "r²SCAN+rVV10", "starting_structure": "a calculated one from the Materials Project"}, "ground_state": {"method": "r²SCAN+rVV10", "program": "our DFT code", "energy_above_hull_meV_per_atom": 0, "magnetic_order": "none"}, "notes_on_the_results": {"notes": ["VASP then ran HSE06 on two of the defect's structures and on the perfect cell, with the atoms held. Those are the states that were stable in r²SCAN or might become so, and the hybrid hasn't tested any other charge. The valence-band top is the perfect cell's highest level, moved by r²SCAN's step from its k-point to the true top, and the gap of 1.2 eV is HSE06's by our DFT code.", "A carrier is widely spread in the hybrid. In so small a cell its exchange with itself and the size correction then make its level too deep, so that isn't settled. In our tests such acceptors came out 0.15 to 0.35 eV deeper than measured.", "As the Fermi level rises through the gap, the defect's charge goes from 0 to −1. (0/−1) isn't settled, and came out 0.14 eV above the valence-band top and 1.06 eV below the conduction-band bottom. No positive state was found to be stable in the gap.", "Counting from the valence-band top, the study from r²SCAN+rVV10's energies, in the same gap, has (0/−1) shallow, about 0.043 eV from the valence-band top by a hydrogen-like model.", "At a charge of 0, with one unpaired electron, one In atom nearby moves 1.4 Å, to lie between two empty sites, and then has 6 Se at 2.86 to 2.92 Å. At a charge of −1, one In atom nearby moves 1.4 Å, to lie between two empty sites, and then has 6 Se at 2.87 to 2.93 Å.", "At a charge of 0 a carrier has a wide orbital, which in so small a cell gains up to 0.08 eV too much by exchange with itself, so it may be bound that much less.", "The remaining notes are on the crystal's structure and ground state.", "At its size, the gap in r²SCAN+rVV10 is typically 20 to 40% too narrow, by our tests, and can be under half the real one."]}, "run_times": {"this_property": ["Our DFT code, r²SCAN single point, 2 runs (8 atoms): 5 s (72 k-points) and 9 s (243 k-points) on 4 vCPUs (Intel Xeon 6975P-C).", "Our DFT code, r²SCAN single point with band energies, 3 runs (8 atoms): from 6 s (98 k-points, bands at 4 k-points) to 9 s (128 k-points, bands at 78 k-points) on 4 vCPUs, summing to 23 s.", "Our DFT code, HSE06 single point (8 atoms, 98 k-points): 26 s on 16 vCPUs (AMD EPYC).", "Our DFT code, r²SCAN DFPT Γ-point phonons, permittivity and Born charges with their ground state (8 atoms, 128 k-points, 128-point k-mesh for the density and further k-points of its own for the field's response): 24 s on 16 vCPUs (AMD EPYC).", "pydefect, finite-size charge corrections, 18 runs: 2 to 3 s each on 4 vCPUs, summing to 42 s.", "Its runs, timed or not, include those on the perfect crystal, and the semilocal search for the defect's structures."]}}